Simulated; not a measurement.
{"formula": "Sn(CH3)2(SCN)2", "space_group": "Pmmn", "property": "spin–orbit splittings at the band edges", "method": {"name": "r²SCAN with spin–orbit coupling", "program": "dft", "known_error": "In our tests on 11 semiconductors with no atom heavier than tellurium, r²SCAN's split-off energies were typically 5% under the measured ones (in Carrier and Wei, arXiv:cond-mat/0403409), while its gaps are usually too narrow, and its spin splittings have had only one test against measurement (Sakano et al., arXiv:1205.3005)."}, "notes": ["The bands, and so the gap, were made self-consistent with spin–orbit coupling, with no atom moved.", "The crystal has an inversion, which with time reversal keeps every level twofold, so no band's spins are split.", "Coordinates of k are in the reciprocal axes of the conventional cell.", "The remaining notes are on the crystal's structure and ground state.", "In a crystal of molecules, the gap in r²SCAN+rVV10 was typically 35 to 45% narrower than by G₀W₀ in our tests."], "structure": {"origin_choice": 2, "cell": {"a": 7.629, "b": 9.46, "c": 5.599}, "sites": [["Sn", "2a", 0.25, 0.25, 0.0573], ["C", "4e", 0.25, 0.0416, 0.5919], ["C", "4f", 0.5153, 0.25, 0.1633], ["N", "4e", 0.25, 0.0951, 0.7819], ["H", "4f", 0.5247, 0.25, 0.3573], ["H", "8g", 0.0751, 0.6549, 0.9097], ["S", "4e", 0.25, 0.535, 0.3363]], "relaxed_in": "r²SCAN+rVV10", "starting_structure": "a measured one from the Crystallography Open Database"}, "values": {"r²SCAN_gap_without_the_coupling_eV": 4.2, "r²SCAN_gap_with_the_coupling_eV": 4.2, "valence_top_at": "zone-boundary point k = (0, 0, 0.5)", "conduction_bottom_at": "zone-boundary point k = (0, 0, 0.5)", "valence_spin_splitting_meV": 0, "valence_spin_splitting_coefficient_α_eV_Å": 0, "conduction_spin_splitting_meV": 0, "conduction_spin_splitting_coefficient_α_eV_Å": 0}, "ground_state": {"method": "r²SCAN+rVV10", "program": "dft", "energy_above_hull_meV_per_atom": 285, "magnetic_order": "none"}, "notes_on_the_results": {"notes": ["Without the coupling, neither edge is a threefold level that lies clear of the other bands, so no split-off energy is given."]}, "run_times": {"this_property": ["r²SCAN single point (30 atoms, 24 k-points): 6 s on 4 vCPUs (AMD EPYC).", "r²SCAN single point (30 atoms, 90 k-points): 9 s on 16 vCPUs (Intel Xeon).", "r²SCAN single point with band energies, 2 runs (30 atoms, 24 k-points): 10 s (bands at 56 k-points) and 11 s (bands at 26 k-points) on 16 vCPUs (Intel Xeon).", "r²SCAN+SOC single point with band energies (30 atoms, 24 k-points, with a search for the band edges over many further k-points): 34 s on 16 vCPUs (Intel Xeon).", "Together these used 17 vCPU-minutes."]}}